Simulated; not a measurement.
{"formula": "CaCoGa2", "space_group": "Cmcm", "property": "plasma frequency and Fermi velocity", "method": {"name": "r²SCAN", "program": "The DFT code and BoltzTraP2 26.3.1", "known_error": "In our tests on 28 metals, its plasma frequencies missed the measured ones by 13% in the median and were mostly too high, most of all in the magnets Fe and FeSn, at 1.7 and 2.6 times the measured."}, "notes": ["BoltzTraP2 interpolated the bands from 1680 irreducible k-points. The sums over the Fermi surface are at 300 K, without spin–orbit coupling. The plasma frequency is Drude's, unscreened. All electrons are taken to have one mean free path λ, which isn't calculated. Correlations that make electrons heavier are left out.", "These are the figures of the magnetic order that is given, and can change much with that order.", "The remaining notes are on the crystal's structure and ground state.", "r²SCAN puts the magnetic metals Cr, Fe and Co too low in energy beside many of their compounds, so one that has been made can seem unstable, most of all where that element is among its competing phases."], "caution": "The crystal's structure or ground state is in some doubt; see the notes after the results.", "structure": {"cell": {"a": 4.014, "b": 10.526, "c": 6.86}, "sites": [["Ca", "4c", 0, 0.0551, 0.25], ["Co", "4c", 0, 0.7828, 0.25], ["Ga", "8f", 0, 0.3313, 0.059]], "relaxed_in": "r²SCAN", "starting_structure": "a calculated one from the Alexandria database"}, "values": {"plasma_frequency_eV": 3.59, "rms_fermi_velocity_1e5_m_per_s": 3.57, "resistivity_times_mean_free_path_1e-16_ohm_m2": 15.2, "lowest_plasma_frequency_eV": 1.98, "highest_plasma_frequency_eV": 4.5, "resistivity_times_mean_free_path_along_best_axis_1e-16_ohm_m2": 9.99, "resistivity_times_mean_free_path_along_worst_axis_1e-16_ohm_m2": 37.6}, "ground_state": {"method": "r²SCAN", "program": "dft", "energy_above_hull_meV_per_atom": 125, "magnetic_order": "antiferromagnetic"}, "notes_on_the_results": {"notes": ["The plasma frequency is 4.50 eV along a, 3.81 along c and 1.98 along b, with a root mean square of 3.59. On their own k-mesh, these sums have 0.70 states per eV and atom at the Fermi level.", "The resistivity times λ is 9.99 × 10⁻¹⁶ Ω m² along a, 14.2 along c and 37.6 along b, with a harmonic mean of 15.2.", "The remaining notes are on the crystal's structure and ground state.", "DFT often gives a metal weak moments that the real one lacks, so this one's may not be real."]}, "run_times": {"this_property": ["r²SCAN single point with band energies, 8 runs (8 atoms, 768 k-points, spin-polarised): from 38 s (bands at 102 k-points) to 2.1 min (bands at 630 k-points) on 16 vCPUs, summing to 8.3 min.", "BoltzTraP2, band interpolation and Boltzmann transport, 4 runs (8 atoms, 12 bands): from 7 s (102 irreducible k-points) to 20 s (1,680 irreducible k-points) on 4 vCPUs (Intel Xeon), summing to 47 s.", "Together these used 2.3 vCPU-hours."]}}